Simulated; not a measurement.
{"formula": "NaLa(CO3)2", "space_group": "Pmc2_1", "property": "lattice thermal conductivity", "of": {"temperature_K": 300}, "method": {"name": "the phonons' Boltzmann equation with three-phonon, four-phonon and isotope scattering, and wave-like tunnelling between branches, on forces from r²SCAN", "program": "The DFT code, and phono3py 4.13, with our own scripts for the force constants, the four-phonon rates and the isotopes' scattering", "known_error": "In our test of r²SCAN near 300 K on 44 crystals that are bonded in three dimensions, it lay typically 13% above single crystals' measured values and 50% above polycrystals', and one in ten was off by a factor of 2. Our first tests had four-phonon rates from the quartic constants alone. With this record's method, on r²SCAN's or r²SCAN+rVV10's forces from the DFT code, 68 crystals' conductivities near 300 K lay a median of 12% above their measured values, and missed them by a factor of 1.3 on average. Most of those have no molecular ion."}, "notes": ["The crystal is taken as perfectly ordered, and any mixing of its elements on one kind of site, as in a solid solution, would usually lower the conductivity, and greatly if their masses differ widely.", "The conductivity is a mean over directions, for the perfect lattice as it is at 0 K, whether or not that survives to this temperature.", "The force constants were fitted to the forces in 70 randomly displaced supercells, with Born charges found by perturbation theory with r²SCAN.", "The strongest bonds set the cubic forces' share, which says little of a loosely held atom.", "The carriers' medians are weighted by the heat that each mode carries, and that of the free path needn't be the product of the other two. These medians follow whichever modes still carry the heat, so more scattering can raise them.", "Branches are counted from the lowest at each wavevector.", "The phonons' mesh has 315 wavevectors, and a listed mode's share of the heat is that of all its equivalent wavevectors together. The modes nearest Γ also stand for the longer waves that the mesh misses, so their shares, and those of the lowest frequencies, depend on the mesh.", "Tunnelling between branches is in the conductivity, and is left out of the shares of the heat and of the medians.", "An element's sites are numbered in the order in which the structure lists them.", "Wavevectors q are in the reciprocal axes of the conventional cell.", "The remaining notes are on the crystal's structure and ground state.", "The gap in r²SCAN is typically 20 to 30% too narrow, by our tests."], "values": {"conductivity_W_per_m_K": 2.0, "conductivity_by_axis_W_per_m_K": {"a": 2.1, "b": 1.6, "c": 2.2}, "isotopically_pure_conductivity_W_per_m_K": 2.0, "conductivity_in_100_nm_grains_W_per_m_K": 1.7, "conductivity_by_axis_within_one_100_nm_grain_W_per_m_K": {"a": 1.8, "b": 1.3, "c": 1.9}, "frequency_below_which_heat_is_carried_in_100_nm_grains_cm-1": {"50%": 62, "90%": 176}, "percent_of_heat_by_the_lowest_three_branches_in_100_nm_grains": 72, "lattice_thermal_diffusivity_mm2_per_s": 0.89, "isochoric_heat_capacity_MJ_per_m3_K": 2.24, "heat_carriers": {"median_free_path_nm": null, "median_speed_km_per_s": 2.6, "median_lifetime_ps": null, "percent_of_heat_capacity_that_carries_half_the_heat": null}, "frequency_below_which_heat_is_carried_cm-1": {"50%": 56, "90%": 162}, "percent_of_heat_by_frequency_cm-1": {"0 to 25": 9, "25 to 50": 34, "50 to 75": 29, "75 to 100": 9, "100 to 125": 5, "125 to 150": 3, "150 to 175": 3, "175 to 200": 2, "200 to 225": 2, "over 225": 4}, "percent_of_heat_by_branch": {"1": 26, "2": 27, "3": 24, "4": 3, "5": 3, "6": 1, "7 to 60": 15}, "modes_that_carry_the_most_heat": [{"branch": 3, "at": "q = (0, 0, 1/5)", "equivalent_wavevectors": 2, "frequency_cm-1": 47, "speed_km_per_s": 4.8, "lifetime_ps": null, "percent_of_heat": null}, {"branch": 2, "at": "q = (0, 1/7, 0)", "equivalent_wavevectors": 2, "frequency_cm-1": 22, "speed_km_per_s": 2.9, "lifetime_ps": null, "percent_of_heat": null}, {"branch": 3, "at": "q = (1/9, 1/7, 1/5)", "equivalent_wavevectors": 8, "frequency_cm-1": 71, "speed_km_per_s": 4.5, "lifetime_ps": null, "percent_of_heat": null}, {"branch": 3, "at": "q = (1/9, 0, 0)", "equivalent_wavevectors": 2, "frequency_cm-1": 46, "speed_km_per_s": 6.1, "lifetime_ps": null, "percent_of_heat": null}, {"branch": 3, "at": "q = (1/9, 0, 1/5)", "equivalent_wavevectors": 4, "frequency_cm-1": 62, "speed_km_per_s": 5.1, "lifetime_ps": null, "percent_of_heat": null}, {"branch": 3, "at": "q = (1/9, 1/7, 0)", "equivalent_wavevectors": 4, "frequency_cm-1": 53, "speed_km_per_s": 5.0, "lifetime_ps": null, "percent_of_heat": null}, {"branch": 3, "at": "q = (0, 1/7, 1/5)", "equivalent_wavevectors": 4, "frequency_cm-1": 62, "speed_km_per_s": 4.7, "lifetime_ps": null, "percent_of_heat": null}, {"branch": 2, "at": "q = (1/9, 0, 1/5)", "equivalent_wavevectors": 4, "frequency_cm-1": 36, "speed_km_per_s": 3.0, "lifetime_ps": null, "percent_of_heat": null}], "heat_capacity_weighted_anharmonic_linewidth_percent_of_frequency": 2.9, "cubic_forces_at_classical_thermal_displacements_percent_of_harmonic": 13, "four_phonon_percent_of_heat_carrying_phonons_scattering": 11, "tunnelling_percent_of_conductivity": 17}, "structure": {"cell": {"a": 5.171, "b": 6.439, "c": 7.188}, "sites": [["Na", "2a", 0, 0.0231, 0], ["La", "2b", 0.5, 0.365, 0.2986], ["C", "2a", 0, 0.4675, 0.969], ["C", "2b", 0.5, 0.0863, 0.7161], ["O", "2a", 0, 0.3557, 0.3866], ["O", "2b", 0.5, 0.2673, 0.6385], ["O", "4c", 0.2174, 0.3788, 0.0049], ["O", "4c", 0.288, 0.0081, 0.2527]], "relaxed_in": "r²SCAN", "starting_structure": "a calculated one from the Materials Project"}, "ground_state": {"method": "r²SCAN", "program": "dft", "energy_above_hull_meV_per_atom": 0, "magnetic_order": "none"}, "notes_on_the_results": {"notes": ["The isotopes' scattering is by Tamura's formula, with each atom's density of modes from our own sum over 16,666 wavevectors, in place of phono3py's widths.", "The four-phonon rates are our own sum of the golden rule. Beside the quartic constants, their amplitude has the cubic ones in second order, which cancel much of the quartic term where stiff bonds swing.", "Resonances, which the three-phonon rates already count, are subtracted from the four-phonon ones, and a rate that then falls below zero is set to zero.", "The value along a is rough, since in the relaxation-time approximation it changes by 27% between a coarser mesh of phonons and this one.", "In a piezoelectric crystal single modes' lifetimes are sensitive to the dynamical quadrupoles, which are left out. So the listed modes have no lifetimes or shares of the heat, and only the speed is given for the carriers.", "The conductivity would be 12% higher without four-phonon scattering, and unchanged in the relaxation-time approximation.", "Our own correction for the longest sound waves, which phono3py's mesh samples poorly, gives 15% of the conductivity.", "The grains' walls are taken to scatter every phonon. The conductivity in grains includes 0.34 W/(m K) of tunnelling, which was calculated again with the walls' scattering added to the modes' widths. The values by axis within one grain include tunnelling.", "Tunnelling isn't calculated again for the mean values without four-phonon scattering and with one isotope of each element, but is held at 0.34 W/(m K).", "By the fitted force constants, the lowest optical mode at Γ is 97 cm⁻¹, moving the atoms mostly along a, with 84% of its kinetic energy on La and 14% on O; and the lowest mode of the waves that double the cell, at q = (0, 1/2, 0), is 53 cm⁻¹, moving the atoms mostly along a, with 63% of its kinetic energy on La and 31% on O (16% on O3). A mode can be low because its atoms are heavy, so these shares needn't show which atom is held most loosely.", "A separate calculation of its harmonic spectrum, by frozen waves, found no imaginary mode at its own wavevectors."]}, "run_times": {"this_property": ["Drawing of randomly displaced supercells: 2 s on 4 vCPUs (AMD EPYC).", "r²SCAN single point, 68 runs: from 7 s (80 atoms, 4 k-points) to 18 s (100 atoms, 6 k-points) on 16 vCPUs (AMD EPYC), summing to 12 min.", "r²SCAN single point, 6 runs (60 atoms): from 16 s to 20 s (both of those: 6 k-points) on 4 vCPUs (AMD EPYC), summing to 1.8 min.", "r²SCAN DFPT permittivity and Born charges with their ground state (20 atoms, 48 k-points, further k-points of its own for the field's response): 9 s on 16 vCPUs (AMD EPYC).", "phono3py and our own script, phonon Boltzmann transport with three-phonon scattering and randomly sampled four-phonon processes, after a fit of force constants to given forces (20 atoms, 315 three-phonon q-points): 11 min on 16 vCPUs (AMD EPYC).", "Together these used 6.4 vCPU-hours."]}}